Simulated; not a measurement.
{"material": "amorphous Hf₄₈Si₂₅Zr₁₇Al₁₀ oxide", "nominal_atomic_percent": {"Al": 3.39, "Hf": 16.27, "O": 66.1, "Si": 8.47, "Zr": 5.76}, "how_its_cells_were_made": "The learned potential PET-MAD-S 1.6 cooled 6 melts of about 100 atoms (starting temperature 4200 to 4500 K) at 92 to 99 K/ps, with its pressure corrected to DFT's, to 45% of their starting temperature, and then to 300 K in a few ps. VASP, in r²SCAN+rVV10 without spin, then relaxed each glass's atoms and volume at 0 K. Springs kept the hot anions from pairing. So fast a quench leaves more disorder than a real glass has, and the composition may really crystallise or unmix.", "cell": "Number 4 of 6. One cell's values scatter about the glass's.", "atoms_in_the_cell": {"Al": 4, "Hf": 16, "O": 66, "Si": 8, "Zr": 6}, "structure": {"method": "A learned potential's quench, last relaxed in r²SCAN+rVV10 by our DFT code.", "cubic_cell_side_angstrom": 10.723, "positions_angstrom": {"Al": [[6.62, 6.68, 9.78], [7.67, 0.1, 7.61], [0.65, 4.27, 7.44], [2.74, 0.75, 0.54]], "Hf": [[1.02, 3.85, 3.76], [4.33, 10.55, 3.77], [10.16, 6.47, 1.76], [0.11, 3.03, 0.47], [3.28, 8.27, 0.76], [4.18, 5.82, 8.04], [1.26, 5.78, 9.99], [1.18, 0.68, 3.32], [2.53, 2.75, 9.04], [5.62, 5.63, 4.53], [9.39, 7.29, 8.57], [4.4, 4.62, 0.9], [5.56, 1.39, 9.07], [10.67, 6.57, 5.2], [2.37, 1.11, 6.26], [7.65, 5.2, 6.8]], "O": [[0.53, 6.1, 8.05], [5.47, 3.2, 8.45], [1.3, 2.51, 7.37], [6.21, 0.95, 6.97], [5.42, 4.93, 6.53], [7.6, 3.08, 2.83], [7.83, 1.47, 8.82], [0.61, 8.15, 6.12], [10.32, 10.57, 4.43], [7.88, 8.01, 9.74], [0.58, 4.87, 1.11], [8.98, 2.45, 0.29], [3.35, 6.35, 1.61], [8.22, 5.91, 1.71], [9.37, 2.84, 4.75], [0.25, 8.61, 8.97], [8.18, 9.12, 4.95], [9.89, 4.76, 3.28], [2.41, 10.41, 4.62], [2.66, 4.56, 8.02], [4.1, 1.43, 5.22], [9.37, 8.36, 1.25], [5.49, 7.47, 8.55], [9.15, 6.55, 6.55], [0.81, 4.78, 5.64], [6.3, 7.42, 0.8], [2.91, 0.85, 2.27], [5.48, 3.53, 4.28], [8.99, 10.51, 10.5], [1.17, 7.6, 0.87], [1.25, 10.37, 7.16], [3.92, 9.08, 2.37], [9.85, 7.51, 3.6], [2.8, 4.18, 10.57], [9.06, 1.03, 6.65], [5.28, 5.46, 10.06], [10.04, 6.41, 10.29], [1.28, 6.22, 3.46], [7.39, 3.15, 6.38], [1.38, 1.65, 10.51], [6.34, 10.01, 8.69], [6.69, 0.83, 0.17], [6.56, 7.03, 5.87], [3.2, 7.0, 6.88], [2.83, 7.09, 9.48], [5.74, 5.42, 2.41], [8.75, 9.37, 7.58], [7.71, 5.79, 8.66], [5.8, 1.09, 3.24], [3.85, 6.43, 4.24], [0.07, 10.37, 1.96], [9.55, 3.85, 7.18], [0.49, 2.44, 2.39], [7.74, 5.04, 4.64], [3.72, 9.47, 8.04], [2.86, 4.29, 3.0], [2.17, 9.85, 0.12], [6.71, 7.38, 3.48], [7.44, 9.77, 2.24], [0.57, 3.87, 9.35], [4.87, 9.17, 10.44], [5.26, 3.01, 1.56], [1.45, 2.17, 4.75], [3.71, 1.67, 7.69], [5.5, 9.32, 4.86], [3.9, 1.49, 10.22]], "Si": [[2.84, 5.93, 3.12], [6.0, 2.64, 2.95], [6.76, 8.34, 4.88], [5.05, 9.02, 8.81], [8.21, 1.22, 10.37], [8.57, 3.93, 3.79], [6.83, 6.57, 2.06], [8.93, 2.61, 6.32]], "Zr": [[0.12, 9.32, 0.2], [10.2, 9.93, 6.32], [7.13, 9.41, 0.36], [5.33, 2.6, 6.33], [9.19, 9.4, 3.08], [2.04, 8.31, 7.75]]}}, "density": {"method": "The volume that VASP's r²SCAN+rVV10 gave after the learned potential's quench.", "known_error": "It was 4% from the measured density (root mean square) in 45 oxide glasses and dense films.", "g_per_cm3": 6.45}, "thermal_conductivity": {"method": "Calculated by the harmonic theory of Allen and Feldman, in r²SCAN+rVV10 without spin, by our plane-wave PAW DFT code. That relaxed the cell's atoms again at its volume, to 0.003 eV/Å, and found its force constants by perturbation theory, at 500 eV and Γ. They were interpolated to 4×4×4 wavevectors, with the long-ranged forces of the Born charges. A mode's diffusivity sums its couplings to the others by the heat flux, and we gave that sum's delta function a Gaussian's standard deviation of 1.3 meV, which is four spacings of the lower half of the modes. The modes have Bose–Einstein statistics, and the structure is frozen at every temperature. Anharmonicity, the long free paths of sound waves, any electrons' heat and a film's interfaces are left out.", "known_error": "It usually reads low, and it failed its check on films. For about 55 bulk oxide glasses at room temperature, it gave a median 0.8 of the measured value, and 0.65 to 1.1 for eight in ten. About a quarter of those were measured as diffusivities, which we multiplied by our own heat capacities. For 19 oxide and nitride films the median was 0.8 too, but that range was 0.5 to 1.6, and it predicted the changes between one laboratory's films no better than assuming none. In–Zn and In–Ga–Zn oxides read 0.45 to 0.75, and no oxide of Hf or Zr could be checked. Other temperatures are nearly unchecked, and the cold values can be much lower still, as Si₃N₄'s was at 100 K.", "at_300_k_w_per_m_k": 0.727, "along_x_y_and_z_at_300_k_w_per_m_k": [0.703, 0.721, 0.757], "by_temperature_w_per_m_k": {"100 K": 0.342, "150 K": 0.48, "200 K": 0.588, "250 K": 0.668, "300 K": 0.727, "400 K": 0.804, "500 K": 0.848, "600 K": 0.876}}, "dielectric_response": {"method": "Perturbation theory in r²SCAN+rVV10 by our DFT code, on a shifted 2×2×2 mesh, with the ions' part from the harmonic modes at Γ. One soft mode can dominate that part in a cell.", "known_error": "These weren't themselves checked against measurements. In 356 oxide cells both constants were a median 2% above those of a method in VASP, whose static constant erred by about 25% against measured oxides. That one was 1.6 to 1.8 times too high for five of nine films with much La or Zr, and only 0.4 to 0.6 of the four highest measured constants, those of Nb₂O₅, SrTa₂O₆, LaLuO₃ and a bismuth borate.", "electronic_dielectric_constant": 3.7, "static_dielectric_constant": 13.1, "mean_born_charges_e": {"Al": 3.11, "Hf": 4.74, "O": -2.19, "Si": 3.44, "Zr": 4.84}}, "run_times": ["r²SCAN+rVV10 relaxation, perturbation theory with a field and Allen–Feldman sums in our DFT code (100 atoms): 676 s on 16 vCPUs (AMD EPYC)."]}